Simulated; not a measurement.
{"formula": "Na3Sb", "space_group": "P6_3/mmc", "property": "lattice thermal conductivity", "of": {"temperature_K": 300}, "method": {"name": "harmonic phonons by finite displacements in r²SCAN+rVV10", "program": "Our DFT code for the forces and phonopy 4.13 for the interpolation, with our own scripts for the force constants and sums", "known_error": "In our tests of r²SCAN, 11 of 136 crystals with a measured structure had an imaginary mode, and in 7 crystals whose lowest mode was at 20i to 73i cm⁻¹, VASP's lay within 9 cm⁻¹ of it."}, "notes": ["The values leave out spin–orbit coupling.", "The remaining notes are on the crystal's structure and ground state.", "Without spin–orbit coupling, a narrow gap in r²SCAN+rVV10 of a compound of Sb, Te, Hg or Tl can be too wide as well as too narrow.", "With spin–orbit coupling a gap in r²SCAN+rVV10 is usually too narrow, so it needn't be nearer the real one than the gap without."], "caution": "Some of these results are doubtful; see the notes after them.", "values": {"conductivity_W_per_m_K": null}, "structure": {"cell": {"a": 5.305, "c": 9.436}, "sites": [["Na", "2b", 0, 0, 0.25], ["Na", "4f", "1/3", "2/3", 0.5832], ["Sb", "2c", "1/3", "2/3", 0.25]], "relaxed_in": "r²SCAN+rVV10", "starting_structure": "a measured one from the Crystallography Open Database"}, "ground_state": {"method": "r²SCAN+rVV10", "program": "our DFT code", "energy_above_hull_meV_per_atom": 0, "magnetic_order": "none"}, "notes_on_the_results": {"notes": ["No conductivity was calculated, since the Boltzmann equation needs every phonon to be real.", "There are imaginary modes at 1 of the 5 wavevectors that were calculated. The lowest calculated mode is 17i cm⁻¹ at K. It has 100% of its kinetic energy on Na. Na moves furthest. So the crystal would probably distort at 0 K, unless zero-point motion prevents it. Heat can make such a structure stable, which harmonic phonons can't show."]}, "run_times": {"this_property": ["Our DFT code, r²SCAN+rVV10 single point, 2 runs (8 atoms): 11 s (375 k-points) and 16 s (384 k-points) on 4 vCPUs (AMD EPYC).", "Our DFT code, r²SCAN+rVV10 single point, 20 runs: from 14 s (8 atoms, 384 k-points) to 87 s (24 atoms, 5×5×5 k-mesh) on 16 vCPUs (AMD EPYC), summing to 11 min.", "Our DFT code, r²SCAN DFPT permittivity and Born charges with their ground state (8 atoms, 144 k-points, 405-point k-mesh for the density and further k-points of its own for the field's response): 28 s on 16 vCPUs (AMD EPYC).", "phonopy, phonon spectrum and thermal properties from given force constants (8 atoms): 2 s on 4 vCPUs (AMD EPYC).", "phonopy, phonon density of states from given force constants (8 atoms): 2 s on 4 vCPUs (AMD EPYC).", "Together these used 3.0 vCPU-hours."]}}